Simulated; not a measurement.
{"formula": "Y5Se7", "space_group": "C2/m", "property": "relaxed structure and formation energy", "method": {"name": "r²SCAN+rVV10", "program": "dft", "known_error": "On compounds with a large volume per atom in our tests, it missed measured formation enthalpies by 0.06 eV per atom and volumes by 1.7% on average. Its competing phases and elements may have used any of our builds. Put on one zero, their energies agreed within 0.13 meV per atom in nine of ten, but about one magnetic run in fifty ended in another state."}, "notes": ["A learned potential took the relaxation's first steps, and DFT finished it. No distortion of lower symmetry was looked for, except any that an order of spins or orbitals brings, so the crystal may be unstable against one.", "The hull is built from a list of measured and predicted phases of these elements, in the same method. Most of those were relaxed by a learned potential and then loosely by DFT, which in a few left the potential's cell as it was.", "In our tests the cohesive energies of 22 transition metals missed by 0.4 eV per atom on average, and a compound carries its elements' errors in proportion.", "The states at the Fermi level are averaged over about 0.1 eV.", "A label such as Y1 counts that element's sites, in the structure's order.", "The formation energy is relative to hcp Y (ferromagnetic in r²SCAN+rVV10, unlike the real metal; the moments lower that metal by about 40 meV per Y atom) and trigonal Se.", "Our list of phases has no other structure of this formula, so none was compared."], "structure": {"cell": {"a": 13.308, "b": 3.951, "c": 12.12, "beta": 104.56}, "sites": [["Y", "2a", 0, 0, 0], ["Y", "4i", 0.1129, 0, 0.4221], ["Y", "4i", 0.3001, 0, 0.1875], ["Se", "2d", 0, 0.5, 0.5], ["Se", "4i", 0.0397, 0, 0.7846], ["Se", "4i", 0.2584, 0, 0.6477], ["Se", "4i", 0.3405, 0, 0.9491]], "relaxed_in": "r²SCAN+rVV10", "before_relaxation": {"source": "a calculated one, made by putting other elements into a structure from the Materials Project or the Crystallography Open Database and relaxing it with the learned potential PET-OMat", "space_group": "C2/m", "cell": {"a": 13.407, "b": 3.978, "c": 12.18, "beta": 104.52}, "sites": [["Y", "2a", 0, 0, 0], ["Y", "4i", 0.113, 0, 0.4222], ["Y", "4i", 0.2999, 0, 0.1868], ["Se", "2d", 0, 0.5, 0.5], ["Se", "4i", 0.041, 0, 0.7847], ["Se", "4i", 0.2588, 0, 0.6479], ["Se", "4i", 0.3405, 0, 0.95]]}}, "values": {"formation_energy_eV_per_atom": -2.182, "energy_above_hull_meV_per_atom": 5, "cohesive_energy_eV_per_atom": 5.57, "band_gap_eV": 0.0, "states_at_fermi_level_per_eV_per_atom": 0.13, "unenhanced_sommerfeld_coefficient_mJ_per_K2_per_mol_of_atoms": 0.32, "density_g_per_cm3": 5.37, "volume_Å3_per_atom": 25.7, "magnetic_order": "none", "dimensions_of_bonding": 3, "is_polar": false, "nearest_neighbours_Å": {"Y–Se": 2.79}, "neighbours": {"Y1 and Y2": "6 Se at 2.79 to 2.93 Å [YSe₆ octahedron, angles 84 to 96°]", "Y3": "7 Se at 2.86 to 3.07 Å", "Se1": "4 Y at 2.79 Å", "Se2": "4 Y (1 at 2.79, 1 at 2.80 and 2 at 2.86 Å)", "Se3": "5 Y (2 at 2.88, 1 at 2.93 and 2 at 3.05 Å)", "Se4": "5 Y (2 at 2.85, 2 at 2.93 and 1 at 3.07 Å)"}, "shortest_distances_of_other_pairs_Å": {"Y–Y": 3.93}, "lowest_mixture_of_other_formulas": [{"formula": "Y3Se4", "space_group": "C2/m", "share_of_atoms": 0.583, "formation_energy_eV_per_atom": -2.182, "structure_is_by_analogy": true}, {"formula": "Y2Se3", "space_group": "Fddd", "share_of_atoms": 0.417, "formation_energy_eV_per_atom": -2.192, "structure_is_from": "the Materials Project"}], "energy_above_that_mixture_meV_per_atom": 5}, "notes_on_the_results": {"notes": ["Through its 6 Se, Y1 shares edges with 8 Y, and corners with 6 Y (Y–Se–Y 125 to 158°). Through its 6 Se, Y2 shares edges with 6 Y, and corners with 9 Y (Y–Se–Y 113 to 180°). Through its 7 Se, Y3 shares faces with 2 Y, edges with 6 Y, and corners with 8 Y.", "The relaxed crystal is itself among the listed phases, one built by analogy with a form of Y₅S₇.", "No lower state came from starting with parallel spins."]}, "run_times": {"relaxation_and_ground_state": ["The learned potential PET-MAD, first guess at the structure, which DFT may not use (12 atoms): 13 s on 4 vCPUs (Intel Xeon).", "r²SCAN+rVV10 single point, 2 runs (12 atoms, spin-polarised): 11 s (36 k-points) and 28 s (120 k-points, light settings) on 4 vCPUs.", "r²SCAN+rVV10 single point, 3 runs (12 atoms): from 7 s (120 k-points, light settings) to 16 s (320 k-points) on 16 vCPUs (AMD EPYC), summing to 34 s.", "r²SCAN+rVV10 relaxation (12 atoms, 120 k-points, 5 steps): 12 s on 16 vCPUs (AMD EPYC).", "r²SCAN+rVV10 single point with band energies (12 atoms, 160 k-points, bands at 236 k-points): 2.0 min on 4 vCPUs (Intel Xeon Platinum 8488C).", "Together these used 24 vCPU-minutes."]}}